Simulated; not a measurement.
{"formula": "PdBr2", "space_group": "C2/c", "property": "electric field gradients and quadrupole couplings", "method": {"name": "r²SCAN+rVV10", "program": "dft", "known_error": "In our tests on 74 crystals, 83 quadrupole couplings of various elements lay typically 10% from the measured ones, and within 25% four times in five, though small ones can be far off."}, "notes": ["The gradients are for atoms at rest. Vzz is the tensor's principal value of largest size. A coupling is the size of eQVzz/h, for the isotope's tabulated quadrupole moment Q (Stone, IAEA, INDC(NDS)-0833, 2021).", "The remaining notes are on the crystal's structure and ground state.", "A real form can lie above another if it is made at high pressure or temperature. DFT can also misrank two forms, as r²SCAN puts rutile above anatase, and hcp Co above bcc."], "caution": "The crystal's structure or ground state is in some doubt; see the notes after the results.", "structure": {"cell": {"a": 12.847, "b": 3.917, "c": 6.519, "beta": 101.44}, "sites": [["Pd", "4a", 0, 0, 0], ["Br", "8f", 0.1327, 0.1881, 0.3019]], "relaxed_in": "r²SCAN+rVV10", "starting_structure": "a calculated one from the Materials Project"}, "values": {"sites": {"Pd": {"Vzz_1e21_V_per_m2": null}, "Br": {"Vzz_1e21_V_per_m2": -41.6, "asymmetry": 0.07, "Vzz_axis": "at 88° to its shortest bond (to Pd)", "isotope": "79Br", "quadrupole_coupling_size_MHz": 310, "highest_NQR_line_MHz": 155}}}, "ground_state": {"method": "r²SCAN+rVV10", "program": "dft", "energy_above_hull_meV_per_atom": 21, "magnetic_order": "none"}, "notes_on_the_results": {"notes": ["In 10²¹ V/m², Vzz comes out as −19.9 (asymmetry 0.11) at Pd. That isn't given as a value, since it's what is left of large parts that cancel, on which our codes have disagreed.", "Among the atoms of Br, Vzz lies along 2 different directions.", "By Löwdin's projections, Br's p orbital along the axis of Vzz holds 1.97 electrons, and the two across it 1.63 each on average. These counts move charge from anions to cations, so they compare only between sites with like neighbours, and to about 0.03 electron. In our tests such counts followed large changes of a gradient, but not always those of about 10%.", "The remaining notes are on the crystal's structure and ground state.", "The crystal lies 21 meV per atom above another structure of this formula, one built by analogy with a form of PdI₂, in space group P2_1/c.", "In our tests on compounds of Rh, Ir, Pd, Pt or Au with oxygen or a halogen, so narrow a gap in r²SCAN+rVV10 was typically 45 to 65% narrower than HSE06's, which may itself be too wide."]}, "run_times": {"this_property": ["r²SCAN+rVV10 single point with electric field gradients (6 atoms, 240 k-points): 11 s on 4 vCPUs (AMD EPYC).", "r²SCAN+rVV10 single point (6 atoms, 240 k-points): 14 s on 4 vCPUs (AMD EPYC).", "Together these used 1.7 vCPU-minutes."]}}